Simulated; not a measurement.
{"pair": "Te–La", "atomic_numbers": [52, 57], "series": ["Short-range repulsion between Te and another atom", "Short-range repulsion between La and another atom"], "about": "The energy of two neutral atoms as they're pushed together, over that of the separate atoms in the same method. It sets how an ion scatters and slows in plasma etching, sputtering and implantation. Each value is that of the lowest electronic state found with the nuclei at rest. A real collision can be too fast to stay in that state, and can eject electrons, and in a solid the neighbours change the last few eV.", "method": "All-electron calculations in PySCF, spin-unrestricted, with scalar relativity (spin-free X2C), Gaussian nuclei, density fitting and no spin–orbit coupling. The basis is Dyall's uncontracted all-electron triple-zeta one, to which we added even-tempered diffuse functions, and d and f functions in its gaps. It has no counterpoise correction. Of the functionals, r²SCAN is the main one, and only ωB97M-V has a term for dispersion.", "search": "At each distance r²SCAN searched the spins and the numbers of filled σ, π, δ and φ orbitals, in the like double-zeta basis, with real orbitals and the symmetry C2v. It moved one electron at a time, tried the neighbouring distances' configurations and orbitals, and tried opposite spins on the two atoms. The other methods ranked up to twelve of its configurations within 2 eV of its lowest, in that basis. Its own lowest few and each of theirs were then run in the triple-zeta basis, where each method gives its lowest. They all start from r²SCAN's orbitals, so they can miss a state that it puts higher or lacks, as where Hartree–Fock would part the two spins further, or slide into another of the same symmetry. No solution's stability was tested, so one may be a saddle point, and too high. For each free atom, up to eight within 2 eV were run in every method. A d-block atom was also run from every high-spin filling of its s and d orbitals, and of their hybrids. Under about 100 eV, Hartree–Fock then made a like search of its own for the pair, and gives the lower of its two results. MP2 and CCSD(T) weren't run on that search's states.", "correlated_methods": "CCSD(T) is unrestricted MP2 in the triple-zeta basis, plus the difference between CCSD(T) and MP2 in the double-zeta one, without its highest empty orbitals. For the pair it's the lowest over the configurations that are lowest in r²SCAN, ωB97M-V or MP2. A run with an amplitude over 0.6 has broken down, and isn't counted, for the pair or for an atom. CCSD(T) also needs the same Hartree–Fock determinant in both bases. So under 100 eV it isn't given where a jump in the difference between their MP2 correlation energies suggests otherwise, as at about 0.2% of points. MP2 and CCSD(T) correlate the outer 27 of the 109 electrons, and are given only at distances where a gap still lies between those and the rest. In MP2 tests of four heavy pairs that freeze shallow shells, that raised the repulsion by up to 4% at 20 to 110 eV, and by up to 16% at a few eV.", "formulas": "ZBL, Kr–C and Molière aren't calculations of this pair. They're the general screened Coulomb formulas that simulators of sputtering and implantation use, with the last two on Firsov's screening length, as in SDTrimSP's manual (Mutzke et al., report IPP 2019-02).", "numerical_checks": "A sample of 89 pairs was searched again, about twice as widely. Atoms with open d shells are the hardest to search, and there is one such atom in 39 of those pairs, and two in 14. Of the sample's 1845 distances, the second search was over 0.05 eV lower at 5 (at worst by 0.08 eV, for Mg–La at 2.2 Å, or 4% of its energy of 2.11 eV), and the first at 4 (at worst by 0.12 eV, for Br–Zr at 2 Å, or 7.1% of its energy of -1.67 eV). At 24 test geometries of 12 pairs, a much finer grid, exact integrals on the same density, and dropping fewer nearly dependent functions each moved r²SCAN's repulsion by at most 0.004 eV, and at most 0.7%.", "lab_check": "This sort of pair hasn't been checked against measurements, which we have only for pairs of noble gases. Pairs of noble gases missed our check against 26 curves of 14 pairs, which were fitted to the scattering of fast beams between 1954 and 1974, and mostly come from one review (Leonas, Sov. Phys. Usp. 15, 266 (1973)). At the middles of those curves, from 0.4 to 78 eV, r²SCAN's closest approach is off by a mean 5.4% (the mark was 5%, the signed mean is +3.7% and the worst 13%), CCSD(T)'s by 5.4% and the ZBL formula's by 9.7%. In its changes between pairs, of a mean 0.61 Å, r²SCAN is off by 21% (the mark was a third), with the right sign in 219 of the 222 over 0.1 Å.", "doubts": ["CCSD(T) puts the free La atom's configuration that is lowest in r²SCAN 0.4 eV over another. So the two methods' curves end in unlike atoms, and r²SCAN's last few eV are less sure, as are the formulas' errors against them.", "Some of these results are doubtful; see the notes after them."], "free_atoms_in_r²SCAN": {"Te": {"spin": 2, "highest_filled_level_eV": -5.5}, "La": {"spin": 3, "highest_filled_level_eV": -2.94, "spin_in_other_methods": {"LDA": 1, "PBE0": 1, "ωB97M-V": 1, "MP2": 1, "CCSD(T)": 1}}}, "energies_eV": [{"distance_Å": 0.35, "r²SCAN": 10420.2, "LDA": 10392.3, "PBE0": 10415.8, "ωB97M-V": 10421.9, "Hartree–Fock": 10443.8, "ZBL": 10986.2, "Kr–C": 9980.8, "Molière": 11384.5}, {"distance_Å": 0.4, "r²SCAN": 7233.5, "LDA": 7207.1, "PBE0": 7229.6, "ωB97M-V": 7235.1, "Hartree–Fock": 7260.1, "MP2": 7249.8, "CCSD(T)": 7252.7, "ZBL": 7555.5, "Kr–C": 6804.7, "Molière": 8119.3}, {"distance_Å": 0.45, "r²SCAN": 5170.4, "LDA": 5148.2, "PBE0": 5168.1, "ωB97M-V": 5172.9, "Hartree–Fock": 5197.1, "MP2": 5185.4, "CCSD(T)": 5188.9, "ZBL": 5343.6, "Kr–C": 4765.3, "Molière": 5912.8}, {"distance_Å": 0.5, "r²SCAN": 3771.2, "LDA": 3752.2, "PBE0": 3769.9, "ωB97M-V": 3774.1, "Hartree–Fock": 3798.1, "MP2": 3785.8, "CCSD(T)": 3789.4, "ZBL": 3865.8, "Kr–C": 3411.8, "Molière": 4372.5}, {"distance_Å": 0.6, "r²SCAN": 2062.2, "LDA": 2047.1, "PBE0": 2062.9, "ωB97M-V": 2066.6, "Hartree–Fock": 2092.1, "MP2": 2072.6, "CCSD(T)": 2079.2, "ZBL": 2132.6, "Kr–C": 1843.6, "Molière": 2470.4}, {"distance_Å": 0.7, "r²SCAN": 1241.5, "LDA": 1228.8, "PBE0": 1242.2, "ωB97M-V": 1245.3, "Hartree–Fock": 1269.1, "MP2": 1249.6, "CCSD(T)": 1256.0, "ZBL": 1240.1, "Kr–C": 1050.6, "Molière": 1438.9}, {"distance_Å": 0.8, "r²SCAN": 784.0, "LDA": 773.5, "PBE0": 784.5, "ωB97M-V": 787.0, "Hartree–Fock": 804.1, "MP2": 791.5, "CCSD(T)": 794.9, "ZBL": 750.1, "Kr–C": 622.0, "Molière": 856.1}, {"distance_Å": 0.9, "r²SCAN": 502.1, "LDA": 494.3, "PBE0": 502.2, "ωB97M-V": 504.3, "Hartree–Fock": 518.0, "MP2": 509.0, "CCSD(T)": 510.8, "ZBL": 468.1, "Kr–C": 378.5, "Molière": 517.6}, {"distance_Å": 1.0, "r²SCAN": 327.7, "LDA": 321.4, "PBE0": 327.8, "ωB97M-V": 329.3, "Hartree–Fock": 340.7, "MP2": 332.7, "CCSD(T)": 334.5, "ZBL": 299.9, "Kr–C": 235.0, "Molière": 316.9}, {"distance_Å": 1.1, "r²SCAN": 221.0, "LDA": 216.0, "PBE0": 221.2, "ωB97M-V": 222.3, "Hartree–Fock": 231.6, "MP2": 225.0, "CCSD(T)": 226.4, "ZBL": 196.6, "Kr–C": 148.2, "Molière": 196.0}, {"distance_Å": 1.2, "r²SCAN": 153.0, "LDA": 148.8, "PBE0": 153.2, "ωB97M-V": 153.9, "Hartree–Fock": 161.9, "MP2": 156.3, "CCSD(T)": 157.5, "ZBL": 131.6, "Kr–C": 94.51, "Molière": 122.2}, {"distance_Å": 1.3, "r²SCAN": 107.4, "LDA": 103.6, "PBE0": 107.5, "ωB97M-V": 108.1, "Hartree–Fock": 114.7, "MP2": 109.7, "CCSD(T)": 110.9, "ZBL": 89.71, "Kr–C": 60.83, "Molière": 76.72}, {"distance_Å": 1.4, "r²SCAN": 75.3, "LDA": 71.97, "PBE0": 75.28, "ωB97M-V": 76.06, "Hartree–Fock": 81.63, "MP2": 76.99, "CCSD(T)": 78.08, "ZBL": 62.22, "Kr–C": 39.43, "Molière": 48.46}, {"distance_Å": 1.5, "r²SCAN": 52.41, "LDA": 49.49, "PBE0": 52.41, "ωB97M-V": 53.14, "Hartree–Fock": 58.07, "MP2": 53.66, "CCSD(T)": 54.74, "ZBL": 43.82, "Kr–C": 25.72, "Molière": 30.77}, {"distance_Å": 1.6, "r²SCAN": 36.29, "LDA": 33.8, "PBE0": 36.34, "ωB97M-V": 37.01, "Hartree–Fock": 41.39, "MP2": 37.19, "CCSD(T)": 38.26, "ZBL": 31.3, "Kr–C": 16.85, "Molière": 19.62}, {"distance_Å": 1.8, "r²SCAN": 16.2, "LDA": 13.95, "PBE0": 16.11, "ωB97M-V": 16.41, "Hartree–Fock": 20.16, "MP2": 16.56, "CCSD(T)": 17.26, "ZBL": 16.54, "Kr–C": 7.328, "Molière": 8.07}, {"distance_Å": 2.0, "r²SCAN": 5.027, "LDA": 3.11, "PBE0": 4.832, "ωB97M-V": 5.184, "Hartree–Fock": 8.358, "MP2": 4.914, "CCSD(T)": 5.683, "ZBL": 9.092, "Kr–C": 3.228, "Molière": 3.361}, {"distance_Å": 2.2, "r²SCAN": -0.678, "LDA": -2.255, "PBE0": -0.831, "ωB97M-V": -0.49, "Hartree–Fock": 2.1, "MP2": -0.846, "CCSD(T)": -0.19, "ZBL": 5.146, "Kr–C": 1.437, "Molière": 1.414}, {"distance_Å": 2.4, "r²SCAN": -3.331, "LDA": -4.673, "PBE0": -3.446, "ωB97M-V": -3.123, "Hartree–Fock": -0.952, "MP2": -3.511, "CCSD(T)": -2.972, "ZBL": 2.978, "Kr–C": 0.645, "Molière": 0.6}], "closest_approach": {"about": "The turning point of a head-on collision with that energy in the centre-of-mass frame, by interpolating each method's energies.", "values": [{"energy_eV": 1, "distance_Å": {"r²SCAN": 2.124, "LDA": 2.062, "PBE0": 2.117, "ωB97M-V": 2.131, "Hartree–Fock": 2.252, "MP2": 2.118, "CCSD(T)": 2.146, "ZBL": 2.816, "Kr–C": 2.29, "Molière": 2.281}, "formulas'_errors_in_%_of_r²SCAN's_distance": {"ZBL": 32.6, "Kr–C": 7.8, "Molière": 7.4}, "of_the_methods_but_Hartree–Fock": {"spread_in_%_of_r²SCAN's_distance": 3.9, "against_ZBL": "all stop the atoms closer together"}}, {"energy_eV": 3, "distance_Å": {"r²SCAN": 2.056, "LDA": 2.003, "PBE0": 2.05, "ωB97M-V": 2.061, "Hartree–Fock": 2.162, "MP2": 2.052, "CCSD(T)": 2.074, "ZBL": 2.397, "Kr–C": 2.018, "Molière": 2.026}, "formulas'_errors_in_%_of_r²SCAN's_distance": {"ZBL": 16.6, "Kr–C": -1.9, "Molière": -1.5}, "of_the_methods_but_Hartree–Fock": {"spread_in_%_of_r²SCAN's_distance": 3.5, "against_ZBL": "all stop the atoms closer together"}}, {"energy_eV": 10, "distance_Å": {"r²SCAN": 1.895, "LDA": 1.859, "PBE0": 1.892, "ωB97M-V": 1.898, "Hartree–Fock": 1.964, "MP2": 1.896, "CCSD(T)": 1.91, "ZBL": 1.967, "Kr–C": 1.725, "Molière": 1.751}, "formulas'_errors_in_%_of_r²SCAN's_distance": {"ZBL": 3.8, "Kr–C": -9.0, "Molière": -7.6}, "of_the_methods_but_Hartree–Fock": {"spread_in_%_of_r²SCAN's_distance": 2.7, "against_ZBL": "all stop the atoms closer together"}}, {"energy_eV": 30, "distance_Å": {"r²SCAN": 1.65, "LDA": 1.63, "PBE0": 1.65, "ωB97M-V": 1.655, "Hartree–Fock": 1.692, "MP2": 1.657, "CCSD(T)": 1.665, "ZBL": 1.613, "Kr–C": 1.464, "Molière": 1.506}, "formulas'_errors_in_%_of_r²SCAN's_distance": {"ZBL": -2.3, "Kr–C": -11.3, "Molière": -8.8}, "of_the_methods_but_Hartree–Fock": {"spread_in_%_of_r²SCAN's_distance": 2.1, "against_ZBL": "all stop the atoms farther apart"}}, {"energy_eV": 100, "distance_Å": {"r²SCAN": 1.32, "LDA": 1.31, "PBE0": 1.32, "ωB97M-V": 1.322, "Hartree–Fock": 1.34, "MP2": 1.326, "CCSD(T)": 1.33, "ZBL": 1.271, "Kr–C": 1.187, "Molière": 1.243}, "formulas'_errors_in_%_of_r²SCAN's_distance": {"ZBL": -3.7, "Kr–C": -10.1, "Molière": -5.9}, "of_the_methods_but_Hartree–Fock": {"spread_in_%_of_r²SCAN's_distance": 1.5, "against_ZBL": "all stop the atoms farther apart"}}, {"energy_eV": 300, "distance_Å": {"r²SCAN": 1.022, "LDA": 1.017, "PBE0": 1.022, "ωB97M-V": 1.023, "Hartree–Fock": 1.032, "MP2": 1.026, "CCSD(T)": 1.027, "ZBL": 1.0, "Kr–C": 0.948, "Molière": 1.011}, "formulas'_errors_in_%_of_r²SCAN's_distance": {"ZBL": -2.1, "Kr–C": -7.2, "Molière": -1.0}, "of_the_methods_but_Hartree–Fock": {"spread_in_%_of_r²SCAN's_distance": 1.0, "against_ZBL": "all stop the atoms farther apart"}}, {"energy_eV": 1000, "distance_Å": {"r²SCAN": 0.746, "LDA": 0.744, "PBE0": 0.746, "ωB97M-V": 0.747, "Hartree–Fock": 0.751, "MP2": 0.748, "CCSD(T)": 0.749, "ZBL": 0.742, "Kr–C": 0.709, "Molière": 0.77}, "formulas'_errors_in_%_of_r²SCAN's_distance": {"ZBL": -0.6, "Kr–C": -5.0, "Molière": 3.1}, "of_the_methods_but_Hartree–Fock": {"spread_in_%_of_r²SCAN's_distance": 0.7, "against_ZBL": "all stop the atoms farther apart"}}, {"energy_eV": 3000, "distance_Å": {"r²SCAN": 0.537, "LDA": 0.536, "PBE0": 0.537, "ωB97M-V": 0.537, "Hartree–Fock": 0.538, "MP2": 0.537, "CCSD(T)": 0.537, "ZBL": 0.541, "Kr–C": 0.52, "Molière": 0.565}, "formulas'_errors_in_%_of_r²SCAN's_distance": {"ZBL": 0.9, "Kr–C": -3.1, "Molière": 5.4}, "of_the_methods_but_Hartree–Fock": {"spread_in_%_of_r²SCAN's_distance": 0.4, "against_ZBL": "all stop the atoms closer together"}}]}, "momentum_transfer_cross_section": {"about": "The classical scattering integral of 1 − cos θ over the impact area, at that energy in the centre-of-mass frame, by our own quadrature. A calculated curve counts only where it's positive, so the pair's attraction is left out. The nuclear stopping is the energy that the moving atom loses to one at rest, integrated over the impact area, and so is that area times half its loss in a head-on collision. It's for the elements' mean masses, and leaves out electronic stopping.", "values": [{"energy_eV": 100, "area_Å²": {"r²SCAN": 6.41, "LDA": 6.3, "PBE0": 6.41, "ωB97M-V": 6.44, "Hartree–Fock": 6.63, "MP2": 6.47, "CCSD(T)": 6.51, "ZBL": 5.84, "Kr–C": 5.02, "Molière": 5.43}, "formulas'_errors_in_%_of_r²SCAN's_area": {"ZBL": -8.9, "Kr–C": -21.7, "Molière": -15.2}, "nuclear_stopping": {"Te on La": {"energy_in_the_laboratory_eV": 192, "eV_Å²": {"r²SCAN": 614.0, "ZBL": 559.0}}, "La on Te": {"energy_in_the_laboratory_eV": 209, "eV_Å²": {"r²SCAN": 668.0, "ZBL": 609.0}}}}, {"energy_eV": 300, "area_Å²": {"r²SCAN": 3.95, "LDA": 3.9, "PBE0": 3.95, "ωB97M-V": 3.96, "Hartree–Fock": 4.04, "MP2": 3.98, "CCSD(T)": 3.99, "ZBL": 3.68, "Kr–C": 3.29, "Molière": 3.69}, "formulas'_errors_in_%_of_r²SCAN's_area": {"ZBL": -6.7, "Kr–C": -16.6, "Molière": -6.6}, "nuclear_stopping": {"Te on La": {"energy_in_the_laboratory_eV": 576, "eV_Å²": {"r²SCAN": 1130.0, "ZBL": 1060.0}}, "La on Te": {"energy_in_the_laboratory_eV": 627, "eV_Å²": {"r²SCAN": 1230.0, "ZBL": 1150.0}}}}, {"energy_eV": 1000, "area_Å²": {"r²SCAN": 2.16, "LDA": 2.14, "PBE0": 2.16, "ωB97M-V": 2.16, "Hartree–Fock": 2.19, "MP2": 2.17, "CCSD(T)": 2.17, "ZBL": 2.09, "Kr–C": 1.9, "Molière": 2.22}, "formulas'_errors_in_%_of_r²SCAN's_area": {"ZBL": -3.1, "Kr–C": -11.6, "Molière": 3.0}, "nuclear_stopping": {"Te on La": {"energy_in_the_laboratory_eV": 1919, "eV_Å²": {"r²SCAN": 2060.0, "ZBL": 2000.0}}, "La on Te": {"energy_in_the_laboratory_eV": 2089, "eV_Å²": {"r²SCAN": 2250.0, "ZBL": 2180.0}}}}, {"energy_eV": 3000, "area_Å²": {"r²SCAN": 1.14, "LDA": 1.14, "PBE0": 1.14, "ωB97M-V": 1.14, "Hartree–Fock": 1.15, "MP2": 1.15, "CCSD(T)": 1.15, "ZBL": 1.15, "Kr–C": 1.06, "Molière": 1.26}, "formulas'_errors_in_%_of_r²SCAN's_area": {"ZBL": 1.1, "Kr–C": -6.9, "Molière": 10.4}, "nuclear_stopping": {"Te on La": {"energy_in_the_laboratory_eV": 5756, "eV_Å²": {"r²SCAN": 3280.0, "ZBL": 3320.0}}, "La on Te": {"energy_in_the_laboratory_eV": 6266, "eV_Å²": {"r²SCAN": 3570.0, "ZBL": 3610.0}}}}]}, "electronic_states": {"about": "In r²SCAN. The screening is the energy as a share of the bare nuclei's repulsion. The spin is the excess of electrons with one spin over those with the other, or 2S. Where S² is well over S(S + 1), the determinant mixes several spin states, and its spin needn't be the true ground state's. Other methods' spins are given where their lowest configuration's differs. A dipole is positive if the second atom's end is. The next configuration's energy is over the lowest's, and is given only where one that was run lies within 1 eV. It has to differ in its numbers of σ, π, δ or φ electrons, or of doubly filled orbitals.", "values": [{"distance_Å": 0.35, "screening": 0.0855, "electrons": "38 σ, 46 π, 21 δ, 4 φ", "spin": 3, "S²": 3.76, "highest_filled_level_eV": -3.88, "dipole_D": -0.63, "next_configuration_eV": 0.27, "starts_tried": 15}, {"distance_Å": 0.4, "screening": 0.0678, "electrons": "38 σ, 47 π, 20 δ, 4 φ", "spin": 1, "S²": 0.75, "highest_filled_level_eV": -3.24, "dipole_D": 1.18, "starts_tried": 9}, {"distance_Å": 0.45, "screening": 0.0545, "electrons": "38 σ, 47 π, 20 δ, 4 φ", "spin": 1, "S²": 0.75, "highest_filled_level_eV": -4.3, "dipole_D": 1.61, "starts_tried": 8}, {"distance_Å": 0.5, "screening": 0.0442, "electrons": "38 σ, 47 π, 20 δ, 4 φ", "spin": 1, "S²": 0.76, "highest_filled_level_eV": -6.49, "dipole_D": 0.25, "next_configuration_eV": 0.6, "starts_tried": 18}, {"distance_Å": 0.6, "screening": 0.029, "electrons": "40 σ, 46 π, 20 δ, 3 φ", "spin": 3, "S²": 3.76, "highest_filled_level_eV": -5.81, "dipole_D": 1.35, "starts_tried": 24}, {"distance_Å": 0.7, "screening": 0.0204, "electrons": "40 σ, 48 π, 20 δ, 1 φ", "spin": 1, "S²": 0.75, "highest_filled_level_eV": -4.68, "dipole_D": -0.24, "starts_tried": 22}, {"distance_Å": 0.8, "screening": 0.0147, "electrons": "43 σ, 46 π, 20 δ", "spin": 3, "S²": 3.77, "highest_filled_level_eV": -3.84, "dipole_D": -0.42, "spin_in_other_methods": {"Hartree–Fock": 7, "MP2": 1}, "next_configuration_eV": 0.64, "starts_tried": 27}, {"distance_Å": 0.9, "screening": 0.0106, "electrons": "43 σ, 48 π, 18 δ", "spin": 3, "S²": 4.81, "highest_filled_level_eV": -3.65, "dipole_D": 1.42, "spin_in_other_methods": {"MP2": 7}, "next_configuration_eV": 0.18, "starts_tried": 35}, {"distance_Å": 1.0, "screening": 0.00768, "electrons": "43 σ, 48 π, 18 δ", "spin": 3, "S²": 3.77, "highest_filled_level_eV": -3.16, "dipole_D": 1.88, "next_configuration_eV": 0.91, "starts_tried": 23}, {"distance_Å": 1.1, "screening": 0.0057, "electrons": "43 σ, 48 π, 18 δ", "spin": 3, "S²": 3.76, "highest_filled_level_eV": -2.92, "dipole_D": 2.67, "spin_in_other_methods": {"ωB97M-V": 1}, "next_configuration_eV": 0.16, "starts_tried": 18}, {"distance_Å": 1.2, "screening": 0.0043, "electrons": "42 σ, 48 π, 19 δ", "spin": 1, "S²": 0.75, "highest_filled_level_eV": -2.16, "dipole_D": 3.82, "spin_in_other_methods": {"Hartree–Fock": 3}, "next_configuration_eV": 0.12, "starts_tried": 54}, {"distance_Å": 1.3, "screening": 0.00327, "electrons": "43 σ, 48 π, 18 δ", "spin": 3, "S²": 3.76, "highest_filled_level_eV": -2.81, "dipole_D": 2.03, "spin_in_other_methods": {"LDA": 1, "PBE0": 1, "ωB97M-V": 1, "MP2": 1, "CCSD(T)": 1}, "next_configuration_eV": 0.0, "starts_tried": 56}, {"distance_Å": 1.4, "screening": 0.00247, "electrons": "43 σ, 48 π, 18 δ", "spin": 3, "S²": 3.76, "highest_filled_level_eV": -2.96, "dipole_D": 0.9, "next_configuration_eV": 0.38, "starts_tried": 59}, {"distance_Å": 1.5, "screening": 0.00184, "electrons": "43 σ, 48 π, 18 δ", "spin": 3, "S²": 3.76, "highest_filled_level_eV": -3.06, "dipole_D": 1.24, "next_configuration_eV": 0.92, "starts_tried": 60}, {"distance_Å": 1.6, "screening": 0.00136, "electrons": "43 σ, 48 π, 18 δ", "spin": 3, "S²": 3.76, "highest_filled_level_eV": -2.84, "dipole_D": 1.82, "next_configuration_eV": 0.52, "starts_tried": 50}, {"distance_Å": 1.8, "screening": 0.000683, "electrons": "44 σ, 48 π, 17 δ", "spin": 3, "S²": 3.76, "highest_filled_level_eV": -3.17, "dipole_D": 0.71, "spin_in_other_methods": {"LDA": 1, "PBE0": 1, "ωB97M-V": 1, "MP2": 1, "CCSD(T)": 1}, "next_configuration_eV": 0.01, "starts_tried": 52}, {"distance_Å": 2.0, "screening": 0.000236, "electrons": "45 σ, 48 π, 16 δ", "spin": 1, "S²": 0.75, "highest_filled_level_eV": -3.35, "dipole_D": 2.64, "next_configuration_eV": 0.51, "starts_tried": 41}, {"distance_Å": 2.2, "screening": -3.49e-05, "electrons": "45 σ, 48 π, 16 δ", "spin": 1, "S²": 0.75, "highest_filled_level_eV": -3.43, "dipole_D": 3.88, "next_configuration_eV": 0.57, "starts_tried": 40}, {"distance_Å": 2.4, "screening": -0.000187, "electrons": "45 σ, 48 π, 16 δ", "spin": 1, "S²": 0.75, "highest_filled_level_eV": -3.52, "dipole_D": 5.12, "next_configuration_eV": 0.49, "starts_tried": 39}]}, "convergence_with_the_basis": [{"distance_Å": 0.5, "r²SCAN_eV": {"double_zeta": 3835.0, "triple_zeta": 3771.2, "quadruple_zeta": 3739.4}, "triple_over_quadruple_in_%": 0.9}, {"distance_Å": 1.0, "r²SCAN_eV": {"double_zeta": 335.8, "triple_zeta": 327.7, "quadruple_zeta": 325.6}, "triple_over_quadruple_in_%": 0.6}, {"distance_Å": 1.6, "r²SCAN_eV": {"double_zeta": 36.71, "triple_zeta": 36.29, "quadruple_zeta": 35.89}, "triple_over_quadruple_in_%": 1.1}, {"distance_Å": 2.0, "r²SCAN_eV": {"double_zeta": 5.12, "triple_zeta": 5.027, "quadruple_zeta": 4.962}, "triple_over_quadruple_in_%": 1.3}], "against_VASP": {"about": "How close VASP's PAW files can come. These are other runs than those above: r²SCAN without spin and with Fermi smearing of 0.3 eV, for the pair and its atoms, so that both codes treat spin and occupations alike. The values are free energies. VASP had its PBE-made files, a cubic box of 11 Å and the stated cutoff. Its error is against PySCF with all electrons, and includes those of its frozen cores, its overlapping spheres, its cutoff and its box, and that of PySCF's basis. The box's reached 3.5% in tests with Cs, at 3 eV. VASP's error is given as a percentage only where the all-electron repulsion is over 3 eV. A null is a run that didn't converge or finish, as VASP's may not where its spheres overlap far.", "values": [{"distance_Å": 1.1, "all_electrons_eV": 221.0, "VASP_eV": {"Te and La_s at 400 eV": 74.0, "Te and La at 400 eV": 158.1, "Te_sv_GW and La_GW at 900 eV": 212.2}, "error_in_%": {"Te and La_s at 400 eV": -66.5, "Te and La at 400 eV": -28.5, "Te_sv_GW and La_GW at 900 eV": -4.0}}, {"distance_Å": 1.2, "all_electrons_eV": 152.9, "VASP_eV": {"Te and La_s at 400 eV": 58.43, "Te and La at 400 eV": 123.4, "Te_sv_GW and La_GW at 900 eV": 150.2}, "error_in_%": {"Te and La_s at 400 eV": -61.8, "Te and La at 400 eV": -19.3, "Te_sv_GW and La_GW at 900 eV": -1.8}}, {"distance_Å": 1.3, "all_electrons_eV": 107.3, "VASP_eV": {"Te and La_s at 400 eV": 47.32, "Te and La at 400 eV": 95.53, "Te_sv_GW and La_GW at 900 eV": 105.9}, "error_in_%": {"Te and La_s at 400 eV": -55.9, "Te and La at 400 eV": -11.0, "Te_sv_GW and La_GW at 900 eV": -1.3}}, {"distance_Å": 1.4, "all_electrons_eV": 75.39, "VASP_eV": {"Te and La_s at 400 eV": 38.68, "Te and La at 400 eV": 71.93, "Te_sv_GW and La_GW at 900 eV": 74.47}, "error_in_%": {"Te and La_s at 400 eV": -48.7, "Te and La at 400 eV": -4.6, "Te_sv_GW and La_GW at 900 eV": -1.2}}, {"distance_Å": 1.5, "all_electrons_eV": 52.79, "VASP_eV": {"Te and La_s at 400 eV": 31.47, "Te and La at 400 eV": 52.22, "Te_sv_GW and La_GW at 900 eV": 52.22}, "error_in_%": {"Te and La_s at 400 eV": -40.4, "Te and La at 400 eV": -1.1, "Te_sv_GW and La_GW at 900 eV": -1.1}}, {"distance_Å": 1.6, "all_electrons_eV": 36.69, "VASP_eV": {"Te and La_s at 400 eV": 25.21, "Te and La at 400 eV": 36.74, "Te_sv_GW and La_GW at 900 eV": 36.35}, "error_in_%": {"Te and La_s at 400 eV": -31.3, "Te and La at 400 eV": 0.1, "Te_sv_GW and La_GW at 900 eV": -0.9}}, {"distance_Å": 1.8, "all_electrons_eV": 16.18, "VASP_eV": {"Te and La_s at 400 eV": 14.48, "Te and La at 400 eV": 16.4, "Te_sv_GW and La_GW at 900 eV": 16.06}, "error_in_%": {"Te and La_s at 400 eV": -10.5, "Te and La at 400 eV": 1.3, "Te_sv_GW and La_GW at 900 eV": -0.8}}, {"distance_Å": 2.0, "all_electrons_eV": 5.036, "VASP_eV": {"Te and La_s at 400 eV": 5.341, "Te and La at 400 eV": 5.117, "Te_sv_GW and La_GW at 900 eV": 4.977}, "error_in_%": {"Te and La_s at 400 eV": 6.0, "Te and La at 400 eV": 1.6, "Te_sv_GW and La_GW at 900 eV": -1.2}}, {"distance_Å": 2.2, "all_electrons_eV": -0.636, "VASP_eV": {"Te and La_s at 400 eV": -0.458, "Te and La at 400 eV": -0.644, "Te_sv_GW and La_GW at 900 eV": -0.655}}, {"distance_Å": 2.4, "all_electrons_eV": -3.307, "VASP_eV": {"Te and La_s at 400 eV": -3.257, "Te and La at 400 eV": -3.313, "Te_sv_GW and La_GW at 900 eV": -3.294}}]}, "notes_on_the_results": {"doubts": ["At 1.8 Å a coupled-cluster amplitude is over 0.25, so one determinant describes the pair poorly, and MP2 and CCSD(T) are less sure there."]}, "run_times": ["a free atom's levels in PySCF, in r²SCAN and then Hartree–Fock, to choose its frozen core, 2 runs (1 atoms): 5 to 38 s each on 16 vCPUs (AMD EPYC).", "all-electron runs of a free atom in PySCF: a search of its configurations in r²SCAN, and then LDA, PBE0, ωB97M-V, Hartree–Fock, MP2 and CCSD(T), 2 runs (1 atoms): 67 to 1,109 s each on 16 vCPUs (AMD EPYC, Intel Xeon).", "all-electron runs of the pair at each distance in PySCF: a search of its configurations in r²SCAN, and then LDA, PBE0, ωB97M-V, Hartree–Fock, MP2 and CCSD(T) (2 atoms): 14,435 s on 32 vCPUs (AMD EPYC).", "a search of the pair's configurations, in all-electron Hartree–Fock in PySCF (2 atoms): 7,202 s on 32 vCPUs (AMD EPYC).", "all-electron runs of a free atom in PySCF, from each high-spin filling of its s and d orbitals: r²SCAN, LDA, PBE0, ωB97M-V, Hartree–Fock, MP2 and CCSD(T) (1 atoms): 570 s on 16 vCPUs (AMD EPYC).", "all-electron r²SCAN single points without spin in PySCF, of the pair and its atoms (2 atoms): 232 s on 16 vCPUs (AMD EPYC)."]}